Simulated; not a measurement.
{"material": "amorphous Al₁O₁.₀₉N₀.₂₇ on Si₃Ge", "family": "amorphous insulators on silicon, germanium and other cubic channels", "design": {"channel": "Si3Ge", "host": "Al", "guest": null, "share": 0.3, "nitrogen": 0.2}, "what": "one periodic stack of amorphous Al₁O₁.₀₉N₀.₂₇ and Si₃Ge(001), with two interfaces", "formula": "Al62Ge24N20O79Si64", "method": "A stack is periodic, with two abrupt interfaces on Si₃Ge(001), and has no native oxide, interlayer, hydrogen or fixed charge. The insulator has just enough extra anions to take the electrons of the faces' cut bonds. The channel is an unstrained, ordered cell of eight atoms, and not a random alloy. The insulator was melted and quenched between the faces by the learned potential PET-MAD, with every mass set to 25 u, under restraints that keep the channel whole, its back bonds free of anions, the anions apart and the film unpolarised. Then r²SCAN relaxed it for up to about eight steps at one k-point, with the channel's inner planes held, and lined up the two sides by the potentials at their atoms. The insulator's edges are medians over 6 cells of the glass alone, which PET-MAD quenched and r²SCAN relaxed. They are from PBE0 with 1/ε∞ of exact exchange, in one snapshot of PET-MAD's zero-point and 300 K vibrations. The channel's edges are HSE06's at r²SCAN's lattice, with the valence edge raised as spin–orbit coupling raises r²SCAN's. The code is our DFT code, but for the channel's lattice and spin–orbit shift and the glass's ε∞, which are VASP's.", "check_against_measurements": {"summary": "This method failed its check, against internal photoemission from one group on 12 channels and photoemission from seven groups on silicon. Between channels, a change in the insulator's conduction edge over the channel's valence edge was 0.68 eV off (root mean square), where 0.5 was allowed and predicting no change gives 0.70. A change of insulator was 0.69 eV off for electrons, against 0.64, and 0.87 for holes, against 0.92. Without silica, both were about twice as far off as predicting no change. Against internal photoemission, the conduction edges of insulators other than silica lay 0.5 eV too low on silicon, on average, and 0.5 eV too high on germanium. Barriers for holes were 0.7 eV too high on average, and Al₂O₃'s and HfO₂'s on silicon 0.9 to 2.3 eV too high. Nine of the alloy channels weren't compared, SiGe among them. The channel's gap, which the barrier for electrons subtracts, is unchecked, as are the density, the permittivity and the bonds.", "properties": {}}, "caveats": ["The potential feels no long-range field, and it sets where the ions near the interface end up, and so the interface's dipole. Melting eight pairs again in r²SCAN moved their mean barriers by up to 0.7 eV, and the standard errors leave that out.", "A stack has a gap if r²SCAN gives it over 0.3 eV at its one k-point. The others are averaged in, and the mean is unsound if they are the majority.", "By our own rule, a cell is partly crystallised if its cations' strongest Bragg peak is over half a perfect crystal's. Glassy ones have 0.15 to 0.4 of it, and some lie between.", "The hybrid's gaps of these glasses can miss those of real films by about 2 eV either way. Silica's is 9.9 eV against a measured 8.9 (Afanas'ev and Stesmans, 2000)."], "against_photoemission": "This very pair wasn't compared. In the check's Al₂O₃ on Si, the insulator's conduction edge over the channel's valence edge is 1.37 eV below the median of 4 series of measurements (whose values span 0.6 eV), and the barrier for holes is 1.87 eV above the median of 6 series of measurements (whose values span 1.0 eV). Nitrogen moves the valence edge, and this design may miss by another amount.", "this_stack": {"electron_barrier_ev": null, "hole_barrier_ev": null, "r2scan_gap_at_one_k_point_ev": 0.047}, "mean_of_all_stacks": {"electron_barrier_ev": null, "hole_barrier_ev": null, "percent_with_a_gap": 70.0}, "partly_crystallised": false, "strongest_bragg_peak_of_the_cations": 0.219, "mean_atom_of_the_channel_faces": {"bonds_to_insulator_anions": 2.0, "bonds_to_insulator_cations": 0.125, "bonds_along_the_face": 0.0, "share_with_under_four_bonds": 0.062}, "largest_force_left_ev_angstrom": 0.051, "quench_ps": 14.1, "structure_from_learned_potential": {"lattice_angstrom": [[10.99, 0.0, 0.0], [0.0, 10.99, 0.0], [0.0, 0.0, 31.152]], "sites_fractional": [["Si", 0.9825, 0.9844, 0.4481], ["Si", 0.2778, 0.2981, 0.4547], ["Si", 0.0111, 0.5366, 0.4504], ["Si", 0.2408, 0.7155, 0.4426], ["Si", 0.5154, 0.0282, 0.4391], ["Si", 0.7162, 0.2306, 0.4433], ["Si", 0.4872, 0.4973, 0.4481], ["Si", 0.7699, 0.7969, 0.4362], ["Ge", 0.1206, 0.3804, 0.4064], ["Si", 0.3732, 0.1496, 0.4022], ["Ge", 0.1271, 0.8731, 0.4035], ["Si", 0.3822, 0.6234, 0.397], ["Ge", 0.617, 0.3787, 0.4001], ["Si", 0.8793, 0.1318, 0.403], ["Ge", 0.6225, 0.8913, 0.3928], ["Si", 0.8787, 0.6396, 0.4006], ["Si", 0.0019, 0.2544, 0.3569], ["Ge", 0.2531, 0.0071, 0.3574], ["Si", 0.0048, 0.7531, 0.354], ["Ge", 0.249, 0.4981, 0.3547], ["Si", 0.4986, 0.2531, 0.3531], ["Ge", 0.7592, 0.0126, 0.3518], ["Si", 0.5013, 0.7518, 0.3529], ["Ge", 0.7535, 0.5045, 0.3561], ["Si", 0.1236, 0.1264, 0.3087], ["Si", 0.3764, 0.3736, 0.3087], ["Si", 0.1236, 0.6264, 0.3087], ["Si", 0.3764, 0.8736, 0.3087], ["Si", 0.6236, 0.1264, 0.3087], ["Si", 0.8764, 0.3736, 0.3087], ["Si", 0.6236, 0.6264, 0.3087], ["Si", 0.8764, 0.8736, 0.3087], ["Si", 0.9986, 0.0014, 0.2656], ["Si", 0.2514, 0.2486, 0.2656], ["Si", 0.9986, 0.5014, 0.2656], ["Si", 0.2514, 0.7486, 0.2656], ["Si", 0.4986, 0.0014, 0.2656], ["Si", 0.7514, 0.2486, 0.2656], ["Si", 0.4986, 0.5014, 0.2656], ["Si", 0.7514, 0.7486, 0.2656], ["Ge", 0.1236, 0.3736, 0.2215], ["Si", 0.3764, 0.1264, 0.2215], ["Ge", 0.1236, 0.8736, 0.2215], ["Si", 0.3764, 0.6264, 0.2215], ["Ge", 0.6236, 0.3736, 0.2215], ["Si", 0.8764, 0.1264, 0.2215], ["Ge", 0.6236, 0.8736, 0.2215], ["Si", 0.8764, 0.6264, 0.2215], ["Si", 0.9986, 0.2486, 0.1764], ["Ge", 0.2514, 0.0014, 0.1764], ["Si", 0.9986, 0.7486, 0.1764], ["Ge", 0.2514, 0.5014, 0.1764], ["Si", 0.4986, 0.2486, 0.1764], ["Ge", 0.7514, 0.0014, 0.1764], ["Si", 0.4986, 0.7486, 0.1764], ["Ge", 0.7514, 0.5014, 0.1764], ["Si", 0.1236, 0.1264, 0.1323], ["Si", 0.3764, 0.3736, 0.1323], ["Si", 0.1236, 0.6264, 0.1323], ["Si", 0.3764, 0.8736, 0.1323], ["Si", 0.6236, 0.1264, 0.1323], ["Si", 0.8764, 0.3736, 0.1323], ["Si", 0.6236, 0.6264, 0.1323], ["Si", 0.8764, 0.8736, 0.1323], ["Si", 0.001, 0.0009, 0.0886], ["Si", 0.2505, 0.2479, 0.089], ["Si", 0.9974, 0.5033, 0.0877], ["Si", 0.252, 0.7498, 0.092], ["Si", 0.5019, 0.9986, 0.0896], ["Si", 0.7514, 0.2492, 0.0876], ["Si", 0.5052, 0.4942, 0.0903], ["Si", 0.7562, 0.7481, 0.0879], ["Ge", 0.1109, 0.3598, 0.0455], ["Si", 0.38, 0.1256, 0.0472], ["Ge", 0.1388, 0.8814, 0.0475], ["Si", 0.3805, 0.6251, 0.0525], ["Ge", 0.619, 0.3681, 0.0418], ["Si", 0.8801, 0.1258, 0.0444], ["Ge", 0.6184, 0.8636, 0.0454], ["Si", 0.8939, 0.6419, 0.0409], ["Si", 0.9825, 0.2536, 0.9944], ["Ge", 0.2705, 0.995, 0.9978], ["Si", 0.0597, 0.7432, 0.9965], ["Ge", 0.2424, 0.5064, 0.0125], ["Si", 0.5186, 0.2117, 0.9971], ["Ge", 0.7427, 0.0014, 0.0023], ["Si", 0.4907, 0.7306, 0.0009], ["Ge", 0.7341, 0.5293, 0.0053], ["N", 0.2238, 0.4326, 0.7286], ["Al", 0.8536, 0.4294, 0.9235], ["N", 0.9568, 0.9469, 0.6784], ["N", 0.7067, 0.9842, 0.6281], ["O", 0.7289, 0.2993, 0.4923], ["O", 0.0732, 0.7945, 0.8626], ["Al", 0.1081, 0.8497, 0.6679], ["O", 0.1604, 0.1047, 0.5712], ["Al", 0.9419, 0.8365, 0.8265], ["O", 0.9927, 0.5427, 0.5837], ["O", 0.9609, 0.8173, 0.7648], ["Al", 0.3658, 0.3382, 0.9269], ["Al", 0.3882, 0.9446, 0.8585], ["Al", 0.134, 0.8767, 0.9072], ["N", 0.1155, 0.4828, 0.8324], ["Al", 0.488, 0.1891, 0.8185], ["Al", 0.9561, 0.1592, 0.7963], ["Al", 0.6986, 0.6093, 0.6665], ["Al", 0.1565, 0.518, 0.7773], ["Al", 0.2428, 0.4491, 0.6053], ["O", 0.6747, 0.4111, 0.6653], ["O", 0.4696, 0.5519, 0.7978], ["Al", 0.1314, 0.025, 0.8313], ["O", 0.8957, 0.6816, 0.8412], ["O", 0.4637, 0.1092, 0.559], ["O", 0.7983, 0.142, 0.8142], ["O", 0.5887, 0.5697, 0.6229], ["Al", 0.3482, 0.5827, 0.9231], ["O", 0.6514, 0.7387, 0.8052], ["Al", 0.6273, 0.6409, 0.927], ["Al", 0.7405, 0.9663, 0.5681], ["O", 0.3621, 0.2482, 0.7906], ["Al", 0.5272, 0.1107, 0.9061], ["Al", 0.7184, 0.0041, 0.8073], ["O", 0.093, 0.2027, 0.661], ["N", 0.4677, 0.2242, 0.9465], ["O", 0.455, 0.792, 0.7566], ["Al", 0.9126, 0.4217, 0.7545], ["O", 0.1253, 0.1562, 0.7974], ["O", 0.6254, 0.6495, 0.9937], ["N", 0.5554, 0.5453, 0.4977], ["O", 0.7579, 0.131, 0.5655], ["O", 0.4852, 0.4072, 0.7276], ["O", 0.8166, 0.353, 0.8764], ["O", 0.403, 0.7829, 0.838], ["O", 0.7201, 0.7635, 0.9089], ["Al", 0.6345, 0.4122, 0.5215], ["O", 0.6816, 0.1118, 0.8885], ["Al", 0.8567, 0.5333, 0.5524], ["O", 0.2339, 0.4915, 0.5498], ["O", 0.6198, 0.6416, 0.7203], ["Al", 0.2488, 0.9775, 0.5883], ["O", 0.2587, 0.8891, 0.6956], ["O", 0.3284, 0.4624, 0.9653], ["N", 0.3019, 0.1609, 0.7184], ["O", 0.3678, 0.6404, 0.7088], ["Al", 0.4809, 0.5671, 0.7405], ["O", 0.8563, 0.5399, 0.6623], ["O", 0.9817, 0.9913, 0.8179], ["O", 0.4566, 0.9657, 0.4803], ["O", 0.8951, 0.3524, 0.9715], ["O", 0.7222, 0.7717, 0.6607], ["O", 0.9732, 0.5022, 0.8969], ["Al", 0.4232, 0.8497, 0.9341], ["O", 0.7666, 0.4025, 0.7345], ["O", 0.9381, 0.3285, 0.7973], ["O", 0.0014, 0.5553, 0.759], ["O", 0.2937, 0.8784, 0.9035], ["Al", 0.2368, 0.5719, 0.6846], ["O", 0.3259, 0.7379, 0.4839], ["Al", 0.4015, 0.8027, 0.6988], ["Al", 0.0533, 0.7015, 0.743], ["O", 0.8714, 0.8877, 0.4593], ["Al", 0.4482, 0.2434, 0.5863], ["Al", 0.0519, 0.6227, 0.8684], ["N", 0.7527, 0.4031, 0.5657], ["O", 0.0383, 0.0355, 0.4922], ["O", 0.9531, 0.7466, 0.6253], ["N", 0.7252, 0.9305, 0.7509], ["N", 0.5292, 0.9404, 0.905], ["O", 0.5645, 0.0586, 0.7935], ["Al", 0.7134, 0.1502, 0.6226], ["Al", 0.4798, 0.9702, 0.5346], ["N", 0.3751, 0.4101, 0.4741], ["O", 0.1459, 0.6243, 0.9917], ["N", 0.6107, 0.5923, 0.8691], ["O", 0.1237, 0.4652, 0.648], ["Al", 0.3471, 0.0333, 0.6862], ["N", 0.1031, 0.6843, 0.6867], ["N", 0.5867, 0.3056, 0.8371], ["O", 0.2188, 0.3053, 0.9056], ["Al", 0.3142, 0.8062, 0.7896], ["O", 0.394, 0.8659, 0.9906], ["Al", 0.0957, 0.5773, 0.5381], ["Al", 0.7273, 0.2364, 0.8543], ["Al", 0.7041, 0.9317, 0.9034], ["N", 0.1302, 0.7345, 0.5472], ["N", 0.3101, 0.3039, 0.6124], ["N", 0.3935, 0.4567, 0.885], ["Al", 0.8332, 0.3789, 0.6772], ["O", 0.0575, 0.8145, 0.9515], ["Al", 0.0936, 0.1607, 0.5212], ["Al", 0.5281, 0.4534, 0.8482], ["Al", 0.9571, 0.1252, 0.6821], ["O", 0.0658, 0.1774, 0.9621], ["O", 0.7873, 0.965, 0.951], ["N", 0.462, 0.6889, 0.945], ["N", 0.2766, 0.9666, 0.8073], ["Al", 0.1225, 0.3459, 0.6889], ["O", 0.9666, 0.5255, 0.5032], ["O", 0.3494, 0.8924, 0.5578], ["O", 0.2008, 0.5965, 0.9003], ["Al", 0.2054, 0.1831, 0.6196], ["Al", 0.5962, 0.0425, 0.7345], ["Al", 0.8467, 0.8705, 0.6377], ["Al", 0.6273, 0.3407, 0.7157], ["Al", 0.0242, 0.8179, 0.5793], ["Al", 0.6279, 0.7859, 0.7522], ["O", 0.6799, 0.7482, 0.4715], ["Al", 0.3968, 0.4973, 0.5269], ["O", 0.8345, 0.2178, 0.6561], ["O", 0.1375, 0.89, 0.6139], ["O", 0.9725, 0.3541, 0.7069], ["N", 0.4998, 0.9544, 0.6965], ["O", 0.1293, 0.0327, 0.8891], ["O", 0.7364, 0.5188, 0.9462], ["O", 0.6333, 0.1214, 0.9957], ["O", 0.616, 0.8784, 0.5459], ["Al", 0.1067, 0.1858, 0.9075], ["Al", 0.266, 0.1191, 0.7737], ["O", 0.9751, 0.2559, 0.5352], ["Al", 0.9989, 0.5979, 0.6409], ["O", 0.214, 0.2306, 0.4944], ["Al", 0.6276, 0.411, 0.6086], ["Al", 0.5189, 0.6782, 0.829], ["O", 0.8873, 0.907, 0.5777], ["O", 0.7577, 0.6537, 0.5512], ["Al", 0.2273, 0.4467, 0.8727], ["Al", 0.8917, 0.9431, 0.7346], ["O", 0.4181, 0.1102, 0.8626], ["Al", 0.596, 0.8841, 0.6528], ["O", 0.1955, 0.6898, 0.7759], ["O", 0.6261, 0.1185, 0.457], ["O", 0.5872, 0.2511, 0.6178], ["O", 0.3059, 0.0586, 0.6327], ["Al", 0.975, 0.3798, 0.8508], ["Al", 0.7414, 0.7077, 0.8542], ["Al", 0.2908, 0.7536, 0.5374], ["O", 0.4131, 0.6502, 0.5584], ["O", 0.777, 0.8981, 0.8474], ["O", 0.3197, 0.5678, 0.6333], ["O", 0.4681, 0.7806, 0.6437], ["Al", 0.4487, 0.6455, 0.614], ["O", 0.0129, 0.2335, 0.8676], ["O", 0.9346, 0.1047, 0.7399], ["Al", 0.6365, 0.7005, 0.5204], ["Al", 0.3506, 0.3138, 0.7368], ["Al", 0.8225, 0.2605, 0.5406], ["O", 0.1348, 0.618, 0.4619], ["O", 0.5017, 0.39, 0.5598], ["O", 0.6193, 0.1879, 0.7175]]}, "structure_after_r2scan": {"lattice_angstrom": [[10.99, 0.0, 0.0], [0.0, 10.99, 0.0], [0.0, 0.0, 31.152]], "sites_fractional": [["Si", 0.9772, 0.9812, 0.4446], ["Si", 0.2698, 0.2906, 0.4523], ["Si", 0.0065, 0.533, 0.4472], ["Si", 0.2361, 0.7155, 0.4393], ["Si", 0.5107, 0.0227, 0.4364], ["Si", 0.7112, 0.227, 0.4408], ["Si", 0.4797, 0.4929, 0.4467], ["Si", 0.7658, 0.7901, 0.433], ["Ge", 0.1163, 0.3771, 0.4044], ["Si", 0.369, 0.1462, 0.4008], ["Ge", 0.1251, 0.8741, 0.4017], ["Si", 0.381, 0.6229, 0.3959], ["Ge", 0.6135, 0.3783, 0.3991], ["Si", 0.8761, 0.1318, 0.4017], ["Ge", 0.6184, 0.887, 0.3907], ["Si", 0.8751, 0.6349, 0.3979], ["Si", 0.9997, 0.2516, 0.3555], ["Ge", 0.2518, 0.0055, 0.3559], ["Si", 0.0039, 0.7515, 0.3533], ["Ge", 0.2477, 0.4969, 0.3542], ["Si", 0.4963, 0.2508, 0.3527], ["Ge", 0.7571, 0.0108, 0.3515], ["Si", 0.4989, 0.7488, 0.3514], ["Ge", 0.7509, 0.502, 0.3546], ["Si", 0.1236, 0.1264, 0.3087], ["Si", 0.3764, 0.3736, 0.3087], ["Si", 0.1236, 0.6264, 0.3087], ["Si", 0.3764, 0.8736, 0.3087], ["Si", 0.6236, 0.1264, 0.3087], ["Si", 0.8764, 0.3736, 0.3087], ["Si", 0.6236, 0.6264, 0.3087], ["Si", 0.8764, 0.8736, 0.3087], ["Si", 0.9986, 0.0014, 0.2656], ["Si", 0.2514, 0.2486, 0.2656], ["Si", 0.9986, 0.5014, 0.2656], ["Si", 0.2514, 0.7486, 0.2656], ["Si", 0.4986, 0.0014, 0.2656], ["Si", 0.7514, 0.2486, 0.2656], ["Si", 0.4986, 0.5014, 0.2656], ["Si", 0.7514, 0.7486, 0.2656], ["Ge", 0.1236, 0.3736, 0.2215], ["Si", 0.3764, 0.1264, 0.2215], ["Ge", 0.1236, 0.8736, 0.2215], ["Si", 0.3764, 0.6264, 0.2215], ["Ge", 0.6236, 0.3736, 0.2215], ["Si", 0.8764, 0.1264, 0.2215], ["Ge", 0.6236, 0.8736, 0.2215], ["Si", 0.8764, 0.6264, 0.2215], ["Si", 0.9986, 0.2486, 0.1764], ["Ge", 0.2514, 0.0014, 0.1764], ["Si", 0.9986, 0.7486, 0.1764], ["Ge", 0.2514, 0.5014, 0.1764], ["Si", 0.4986, 0.2486, 0.1764], ["Ge", 0.7514, 0.0014, 0.1764], ["Si", 0.4986, 0.7486, 0.1764], ["Ge", 0.7514, 0.5014, 0.1764], ["Si", 0.1236, 0.1264, 0.1323], ["Si", 0.3764, 0.3736, 0.1323], ["Si", 0.1236, 0.6264, 0.1323], ["Si", 0.3764, 0.8736, 0.1323], ["Si", 0.6236, 0.1264, 0.1323], ["Si", 0.8764, 0.3736, 0.1323], ["Si", 0.6236, 0.6264, 0.1323], ["Si", 0.8764, 0.8736, 0.1323], ["Si", 0.0001, 0.0004, 0.0883], ["Si", 0.2505, 0.2467, 0.0883], ["Si", 0.9984, 0.4994, 0.0871], ["Si", 0.254, 0.7475, 0.0916], ["Si", 0.5048, 0.9939, 0.0895], ["Si", 0.751, 0.2467, 0.0866], ["Si", 0.506, 0.4913, 0.0898], ["Si", 0.7558, 0.7466, 0.0869], ["Ge", 0.1076, 0.3535, 0.0433], ["Si", 0.386, 0.126, 0.0474], ["Ge", 0.1278, 0.8693, 0.0468], ["Si", 0.3775, 0.6178, 0.0515], ["Ge", 0.6158, 0.3625, 0.0393], ["Si", 0.8746, 0.118, 0.0425], ["Ge", 0.6149, 0.8578, 0.0432], ["Si", 0.8906, 0.6342, 0.0391], ["Si", 0.9785, 0.2422, 0.993], ["Ge", 0.2782, 0.9795, 0.0058], ["Si", 0.0518, 0.7314, 0.995], ["Ge", 0.2374, 0.5013, 0.0118], ["Si", 0.5174, 0.2043, 0.9939], ["Ge", 0.7381, 0.9951, 0.9992], ["Si", 0.4878, 0.7177, 0.9996], ["Ge", 0.7314, 0.5223, 0.0032], ["N", 0.2108, 0.4165, 0.726], ["Al", 0.8435, 0.4128, 0.9218], ["N", 0.9423, 0.9304, 0.6756], ["N", 0.6911, 0.9662, 0.6249], ["O", 0.7204, 0.2915, 0.4903], ["O", 0.0601, 0.7789, 0.8604], ["Al", 0.094, 0.8346, 0.6661], ["O", 0.1497, 0.0906, 0.5688], ["Al", 0.9272, 0.8212, 0.8251], ["O", 0.9811, 0.5247, 0.5823], ["O", 0.9463, 0.8004, 0.762], ["Al", 0.3514, 0.3256, 0.9261], ["Al", 0.3766, 0.9297, 0.8573], ["Al", 0.1211, 0.8613, 0.9051], ["N", 0.1037, 0.4662, 0.83], ["Al", 0.4751, 0.1746, 0.8173], ["Al", 0.944, 0.1432, 0.7952], ["Al", 0.6841, 0.5913, 0.6653], ["Al", 0.1444, 0.5016, 0.7753], ["Al", 0.23, 0.4312, 0.6038], ["O", 0.6599, 0.3943, 0.6638], ["O", 0.4555, 0.5368, 0.7959], ["Al", 0.1194, 0.0094, 0.829], ["O", 0.8825, 0.6653, 0.8384], ["O", 0.4558, 0.0952, 0.5549], ["O", 0.7857, 0.1267, 0.8115], ["O", 0.5754, 0.5527, 0.6203], ["Al", 0.335, 0.5694, 0.9221], ["O", 0.6372, 0.7218, 0.8036], ["Al", 0.6174, 0.6264, 0.9256], ["Al", 0.7275, 0.9508, 0.5661], ["O", 0.3502, 0.231, 0.7881], ["Al", 0.5147, 0.0953, 0.9048], ["Al", 0.7044, 0.9896, 0.8054], ["O", 0.0796, 0.1862, 0.6585], ["N", 0.4563, 0.2122, 0.9441], ["O", 0.4405, 0.7762, 0.7543], ["Al", 0.8991, 0.4055, 0.7529], ["O", 0.1127, 0.1374, 0.793], ["O", 0.6228, 0.6437, 0.989], ["N", 0.5468, 0.5385, 0.4962], ["O", 0.746, 0.1155, 0.5633], ["O", 0.4715, 0.3912, 0.7253], ["O", 0.807, 0.3334, 0.8749], ["O", 0.3909, 0.7674, 0.8362], ["O", 0.7076, 0.7495, 0.9061], ["Al", 0.6238, 0.403, 0.52], ["O", 0.6671, 0.094, 0.8845], ["Al", 0.8452, 0.5185, 0.5521], ["O", 0.2217, 0.4743, 0.5478], ["O", 0.606, 0.6262, 0.7182], ["Al", 0.2339, 0.9609, 0.5863], ["O", 0.2447, 0.8732, 0.6924], ["O", 0.3172, 0.4507, 0.9637], ["N", 0.2893, 0.1459, 0.7154], ["O", 0.356, 0.6236, 0.706], ["Al", 0.4672, 0.5512, 0.7391], ["O", 0.8414, 0.5223, 0.66], ["O", 0.97, 0.9746, 0.8151], ["O", 0.4518, 0.9565, 0.4767], ["O", 0.8906, 0.3389, 0.969], ["O", 0.7079, 0.753, 0.6571], ["O", 0.9617, 0.4853, 0.8939], ["Al", 0.4114, 0.8357, 0.9324], ["O", 0.7531, 0.3857, 0.7326], ["O", 0.9258, 0.3126, 0.7953], ["O", 0.9897, 0.5383, 0.7558], ["O", 0.2809, 0.8639, 0.9024], ["Al", 0.2238, 0.5549, 0.6831], ["O", 0.3154, 0.732, 0.4821], ["Al", 0.3878, 0.7867, 0.6972], ["Al", 0.0408, 0.6856, 0.741], ["O", 0.8659, 0.8841, 0.4542], ["Al", 0.4371, 0.2274, 0.583], ["Al", 0.0403, 0.6071, 0.8662], ["N", 0.7406, 0.3893, 0.5642], ["O", 0.0338, 0.0277, 0.4888], ["O", 0.9381, 0.7279, 0.6224], ["N", 0.7105, 0.915, 0.7481], ["N", 0.5159, 0.9245, 0.9018], ["O", 0.5514, 0.0455, 0.7907], ["Al", 0.6994, 0.1329, 0.6213], ["Al", 0.4668, 0.9547, 0.5317], ["N", 0.3659, 0.4045, 0.4706], ["O", 0.1487, 0.6212, 0.9874], ["N", 0.5995, 0.5758, 0.8674], ["O", 0.1106, 0.4473, 0.646], ["Al", 0.3346, 0.0169, 0.684], ["N", 0.0894, 0.6676, 0.6839], ["N", 0.5767, 0.2921, 0.8332], ["O", 0.2059, 0.291, 0.9029], ["Al", 0.3015, 0.7896, 0.7885], ["O", 0.3912, 0.8591, 0.9887], ["Al", 0.084, 0.5598, 0.5384], ["Al", 0.715, 0.2204, 0.8522], ["Al", 0.6917, 0.9167, 0.9013], ["N", 0.1157, 0.7185, 0.5438], ["N", 0.2988, 0.2866, 0.6087], ["N", 0.3805, 0.443, 0.8833], ["Al", 0.8187, 0.3612, 0.6759], ["O", 0.0457, 0.8051, 0.9502], ["Al", 0.0852, 0.1512, 0.5196], ["Al", 0.5166, 0.4367, 0.848], ["Al", 0.944, 0.1086, 0.6804], ["O", 0.0563, 0.1632, 0.9594], ["O", 0.7783, 0.9513, 0.9478], ["N", 0.4506, 0.676, 0.9436], ["N", 0.2651, 0.9505, 0.8048], ["Al", 0.1082, 0.3288, 0.6876], ["O", 0.9644, 0.515, 0.4995], ["O", 0.3345, 0.88, 0.5543], ["O", 0.1894, 0.5837, 0.8971], ["Al", 0.1949, 0.1663, 0.6184], ["Al", 0.5819, 0.0273, 0.7322], ["Al", 0.832, 0.8524, 0.6355], ["Al", 0.6135, 0.3233, 0.7147], ["Al", 0.0094, 0.8, 0.5772], ["Al", 0.6136, 0.7705, 0.7512], ["O", 0.6785, 0.7347, 0.4679], ["Al", 0.3857, 0.4849, 0.5255], ["O", 0.8222, 0.2013, 0.6532], ["O", 0.1228, 0.8727, 0.6115], ["O", 0.9581, 0.3371, 0.705], ["N", 0.4861, 0.9382, 0.6938], ["O", 0.1174, 0.0169, 0.8865], ["O", 0.7283, 0.5046, 0.9439], ["O", 0.6294, 0.1126, 0.9869], ["O", 0.6045, 0.8612, 0.5415], ["Al", 0.0948, 0.1704, 0.9051], ["Al", 0.255, 0.1019, 0.7712], ["O", 0.963, 0.2437, 0.5321], ["Al", 0.9853, 0.5817, 0.6405], ["O", 0.2034, 0.2227, 0.4913], ["Al", 0.6156, 0.3946, 0.6074], ["Al", 0.5055, 0.6605, 0.8281], ["O", 0.8729, 0.8891, 0.5747], ["O", 0.7517, 0.6408, 0.5475], ["Al", 0.2151, 0.4331, 0.871], ["Al", 0.8778, 0.9273, 0.7328], ["O", 0.4053, 0.0954, 0.8608], ["Al", 0.5824, 0.8661, 0.6511], ["O", 0.1833, 0.6738, 0.7731], ["O", 0.6225, 0.1126, 0.4524], ["O", 0.5752, 0.2353, 0.6144], ["O", 0.2945, 0.0409, 0.63], ["Al", 0.9639, 0.3626, 0.8489], ["Al", 0.7282, 0.6911, 0.8524], ["Al", 0.2771, 0.7386, 0.5357], ["O", 0.3958, 0.6345, 0.5568], ["O", 0.7652, 0.8826, 0.8444], ["O", 0.3061, 0.5502, 0.6312], ["O", 0.454, 0.7642, 0.6413], ["Al", 0.435, 0.6287, 0.6124], ["O", 0.0038, 0.2136, 0.8631], ["O", 0.9206, 0.0885, 0.7376], ["Al", 0.6319, 0.6924, 0.5173], ["Al", 0.3373, 0.298, 0.7352], ["Al", 0.8108, 0.2463, 0.5396], ["O", 0.1276, 0.6182, 0.4531], ["O", 0.49, 0.3753, 0.5562], ["O", 0.6072, 0.1699, 0.7121]]}, "definitions": "The barrier for holes is the channel's valence edge less the insulator's, and that for electrons is the insulator's conduction edge less the channel's. By our own rule, the glass's valence edge passes over one filled level for every 20 anions, which in oxides usually puts it 0.2 to 0.7 eV under the highest, and with nitrogen can put it further. Its conduction edge passes over up to as many empty levels that are spread over fewer than ten atoms.", "notes_on_the_results": {"why_null": "On silicon, melts by this potential put the conduction edges of Al₂O₃, AlN and ZrO₂ 0.9 to 1.7 eV below those from internal photoemission. Si₃Ge wasn't compared, but its faces are mostly silicon, so its barriers are left null too where the cations are mostly Al or mostly Zr."}, "run_times": ["r²SCAN and HSE06 on the channel's crystal in our DFT code (8 atoms): 120 s on 16 vCPUs (Intel Xeon).", "melt, quench and vibrations of the glass with PET-MAD, 6 runs (130 atoms): 1,934 to 3,005 s each on 4 vCPUs (AMD EPYC).", "r²SCAN relaxation of the glass in our DFT code, 6 runs (130 atoms): 76 to 394 s each on 16 vCPUs (AMD EPYC, Intel Xeon).", "levels of the glass in our DFT code, once with HSE06 and twice with dielectric-dependent PBE0, 6 runs (130 atoms): 138 to 437 s each on 16 vCPUs (AMD EPYC, Intel Xeon).", "melt and quench of the insulator on the channel with PET-MAD, 10 runs (249 atoms): 791 to 1,644 s each on 16 vCPUs (AMD EPYC, Intel Xeon).", "r²SCAN relaxation of the stack in our DFT code, 10 runs (249 atoms): 102 to 344 s each on 16 vCPUs (AMD EPYC, Intel Xeon)."]}